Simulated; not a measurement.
{"formula": "Sr2HfO4", "space_group": "Pbam", "property": "band gap under pressure", "method": {"name": "r²SCAN, from cells of slightly less and more volume with the shape and atoms relaxed, at 0 K", "program": "dft", "known_error": "In our tests of r²SCAN on nine mostly stiff crystals without moments, the gap's dE/d ln V was on average 1.0 eV from the measured one and its dE/dP 7 meV per GPa, though a soft crystal's error per GPa can be many times that."}, "notes": ["The slopes leave out spin–orbit coupling, which can change them.", "The remaining notes are on the crystal's structure and ground state.", "The gap in r²SCAN is typically 20 to 30% too narrow, by our tests."], "caution": "The crystal's structure or ground state is in some doubt; see the notes after the results.", "values": {"gap_slope_with_pressure_meV_per_GPa": 13.7, "gap_slope_with_log_volume_eV": -1.66, "least_direct_gap_slope_with_log_volume_eV": -1.66, "hydrostatic_bulk_modulus_GPa": 121}, "structure": {"cell": {"a": 6.047, "b": 10.249, "c": 3.352}, "sites": [["Sr", "4g", 0.0665, 0.3204, 0], ["Hf", "2b", 0, 0, 0.5], ["O", "4g", 0.2129, 0.0461, 0], ["O", "4h", 0.1314, 0.8149, 0.5]], "relaxed_in": "r²SCAN", "starting_structure": "a calculated one from the Materials Project"}, "ground_state": {"method": "r²SCAN", "program": "dft", "energy_above_hull_meV_per_atom": 47, "band_gap_eV": 3.96, "band_gap_with_spin_orbit_eV": 3.96, "magnetic_order": "none"}, "notes_on_the_results": {"notes": ["With 2% less and more volume (steps of 0.02 in ln V), and the shape and atoms relaxed, the pressure changes by +2.53 and −2.32 GPa, which is a bulk modulus of 121 GPa. Each 1% of volume changes a by 0.30%, b by 0.42% and c by 0.28%.", "The r²SCAN gap changes by +32 meV when squeezed and by −35 meV when stretched, so dE/d ln V is −1.66 eV and dE/dP is 13.7 meV per GPa.", "The gap stays direct, so the least direct gap has nearly the same slope.", "The remaining notes are on the crystal's structure and ground state.", "Another structure of this formula, one from the Materials Project in space group P4_2/ncm, lies 36 meV per atom below the crystal."]}, "run_times": {"this_property": ["r²SCAN relaxation in a fixed cell, 6 runs (14 atoms, 180 k-points): from 8 s (2 steps) to 18 s (5 steps) on 16 vCPUs (AMD EPYC), summing to 76 s.", "r²SCAN single point with band energies, 3 runs (14 atoms, 48 k-points, bands at 86 k-points): 8 to 9 s each on 16 vCPUs (AMD EPYC), summing to 25 s.", "Together these used 27 vCPU-minutes."]}}